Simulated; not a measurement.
{"formula": "NaLi3SiO4", "space_group": "I4_1/a", "property": "point defect", "of": {"defect": "P on Si's site"}, "method": {"name": "HSE06 supercell at one k-point, with the atoms held where r²SCAN left them after a search in PBEsol, and corrected for its size", "program": "VASP 6.6.1, with our DFT code for the band gap and the permittivities, and pydefect 0.10.1 for the correction"}, "notes": ["Charges from +1 to −1 were calculated, in a supercell of 72 atoms whose images lie 9.9 Å apart. There, at one mean-value k-point, away from Γ, VASP relaxed ten defect structures with PBEsol, and then, with r²SCAN, the best at each charge that the defect held. A relaxation stops, often at its first step in the second functional, once it is predicted to gain under 4 meV more in the first or 8 meV in the second, and that gain is counted. One that runs out of steps may have up to 50 meV left. The size correction (after Kumagai and Oba) uses a static permittivity of 7.4 to 8.1 by axis.", "Only the nearest neighbours are listed, so longer bonds may be left out.", "The remaining notes are on the crystal's structure and ground state.", "The gap in r²SCAN is typically 20 to 30% too narrow, by our tests."], "caution": "Some of these results are doubtful; see the notes after them.", "values": {"host_band_gap_eV": 6.47, "stable_charges": null, "transition_levels": [{"charges": "+1/-1", "above_valence_band_eV": null, "below_conduction_band_eV": null}]}, "structure": {"origin_choice": 2, "cell": {"a": 10.731, "c": 12.571}, "sites": [["Na", "16f", 0.2214, 0.0136, 0.4046], ["Li", "16f", 0.0003, 0.385, 0.3212], ["Li", "16f", 0.0201, 0.092, 0.056], ["Li", "16f", 0.03, 0.0895, 0.5632], ["Si", "16f", 0.0383, 0.0691, 0.8054], ["O", "16f", 0.0397, 0.3982, 0.9138], ["O", "16f", 0.0519, 0.4234, 0.7009], ["O", "16f", 0.0829, 0.4235, 0.1834], ["O", "16f", 0.0951, 0.4138, 0.453]], "relaxed_in": "r²SCAN", "starting_structure": "a measured one from the Crystallography Open Database"}, "ground_state": {"method": "r²SCAN", "program": "our DFT code", "energy_above_hull_meV_per_atom": 0, "magnetic_order": "none"}, "notes_on_the_results": {"notes": ["VASP then ran HSE06 on three of the defect's structures and on the perfect cell, with the atoms held. Those are the states that were stable in r²SCAN or might become so, and the hybrid hasn't tested any other charge. The valence-band top is the perfect cell's highest level, moved by r²SCAN's step from its k-point to the true top, and the gap of 6.5 eV is HSE06's by our DFT code.", "As the Fermi level rises through the gap, the defect's charge seems to go from +1 to −1. (+1/−1) isn't settled: at a charge of 0, the study in r²SCAN, with self-interaction taken out, traps its electron, and the hybrid binds it less than that study does, and by under 0.6 eV if at all, on a structure from that study. Whatever that state's energy, the charges +1 and −1 cross 6.02 eV above the valence-band top and 0.45 eV below the conduction-band bottom, so the donor level is at least that deep. The charge of −1 may not be stable at all, since the state at a charge of 0 may lie lower.", "Counting from the valence-band top, the study from r²SCAN's energies, in the same gap, has (+1/0) at 5.18 eV. That study's energy at a charge of 0 isn't plain r²SCAN's, whose self-interaction tends to spread a carrier. The trapped electron's energy is taken from its orbital, as calculated in the same structure without that carrier. Not all of that study's levels are settled.", "At a charge of +1, it has 4 O at 1.54 Å, where Si had 4 O at 1.64 Å. At a charge of −1, it has 4 O at 1.67 to 1.81 Å, where Si had 4 O at 1.64 Å, and lies 0.4 Å off the site.", "With self-interaction taken out, the study in r²SCAN traps an electron 1.30 eV from the conduction-band bottom, at a charge of 0. Methods can differ by half an eV or more on such a carrier, even on one structure.", "These further numbers aren't settled. A state at a charge of 0 isn't counted, since a carrier is bound less than in r²SCAN with its self-interaction taken out. If it is counted, then by HSE06's own states, at +1, 0 and −1, (+1/0) lies 0.09 eV inside the conduction band.", "No starting structure put a second electron into the first one's distortion, so a state with two may lie lower than any here, which would deepen its level or add one.", "HSE06 often makes so wide a gap too narrow, by a few tenths of an eV or, in the widest, by over 2 eV, so levels may lie further from one edge or both than is given, and one just inside the true gap may be missed."], "on_the_method": {"known_error": "Twenty donors' levels were 0.13 eV from measured ones on average, but the eight deeper than 0.1 eV were 0.3 off and the worst 1.2."}}, "run_times": {"this_property": ["Our DFT code, r²SCAN single point (72 atoms, 16 k-points): 7 s on 16 vCPUs (AMD EPYC).", "Our DFT code, HSE06 single point with band energies (72 atoms, 2×2×2 k-mesh, bands at 2 k-points): 4.9 min on 16 vCPUs (AMD EPYC).", "Our DFT code, r²SCAN single point with band energies (72 atoms, 3×3×3 k-mesh, bands at 4 k-points): 11 s on 16 vCPUs (AMD EPYC).", "Our DFT code, r²SCAN DFPT Γ-point phonons, permittivity and Born charges with their ground state (72 atoms, 16 k-points, further k-points of its own for the field's response): 4.5 min on 16 vCPUs (AMD EPYC).", "pydefect, finite-size charge corrections, 14 runs: 2 to 3 s each on 4 vCPUs (AMD EPYC), summing to 36 s.", "Its runs, timed or not, include those on the perfect crystal, and the semilocal search for the defect's structures."]}}